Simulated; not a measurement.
{"formula": "BaCuSb3", "space_group": "Cmcm", "property": "relaxed structure and formation energy", "method": {"name": "r²SCAN+rVV10", "program": "dft"}, "notes": ["A learned potential took the relaxation's first steps, and DFT finished it. No distortion of lower symmetry was looked for, except any that an order of spins or orbitals brings, so the crystal may be unstable against one.", "The values with spin–orbit coupling rest on a further run, with no atom moved. All the others leave it out.", "The hull is built from a list of measured and predicted phases of these elements, in the same method. Most of those were relaxed by a learned potential and then loosely by DFT, which in a few left the potential's cell as it was.", "In our tests the cohesive energies of 22 transition metals missed by 0.4 eV per atom on average, and a compound carries its elements' errors in proportion.", "The states at the Fermi level are averaged over about 0.1 eV.", "A label such as Sb1 counts that element's sites, in the structure's order.", "The formation energy is relative to bcc Ba, fcc Cu and rhombohedral Sb."], "caution": "Some of these results are doubtful; see the notes after them.", "structure": {"cell": {"a": 7.704, "b": 9.983, "c": 7.213}, "sites": [["Ba", "4c", 0, 0.2325, 0.25], ["Cu", "4c", 0, 0.6164, 0.25], ["Sb", "4c", 0, 0.8798, 0.25], ["Sb", "8e", 0.2894, 0, 0]], "relaxed_in": "r²SCAN+rVV10", "before_relaxation": {"source": "a calculated one from the Alexandria database", "space_group": "P2_1/m", "cell": {"a": 6.47, "b": 7.089, "c": 6.483, "beta": 103.96}, "sites": [["Ba", "2e", 0.2291, 0.25, 0.265], ["Cu", "2e", 0.6266, 0.25, 0.8801], ["Sb", "2e", 0.8851, 0.25, 0.6193], ["Sb", "4f", 0.2939, 0.0006, 0.7907]]}}, "values": {"formation_energy_eV_per_atom": -0.491, "energy_above_hull_meV_per_atom": 65, "cohesive_energy_eV_per_atom": 3.44, "band_gap_eV": 0.0, "states_at_fermi_level_per_eV_per_atom": 0.42, "unenhanced_sommerfeld_coefficient_mJ_per_K2_per_mol_of_atoms": 0.99, "density_g_per_cm3": 6.78, "volume_Å3_per_atom": 27.74, "magnetic_order": "none", "formation_energy_with_spin_orbit_eV_per_atom": -0.492, "band_gap_with_spin_orbit_eV": 0.0, "states_at_fermi_level_with_spin_orbit_per_eV_per_atom": 0.41, "dimensions_of_bonding": 3, "is_polar": false, "nearest_neighbours_Å": {"Cu–Sb": 2.63, "Ba–Sb": 3.52}, "neighbours": {"Ba": "13 Sb at 3.52 to 4.12 Å and 5 Cu (1 at 3.83, 2 at 3.91 and 2 at 4.02 Å)", "Cu": "5 Sb (1 at 2.63 and 4 at 2.69 Å) and 5 Ba (1 at 3.83, 2 at 3.91 and 2 at 4.02 Å)", "Sb1": "1 Cu at 2.63 Å, 4 Sb at 3.11 Å and 5 Ba (1 at 3.52, 2 at 3.78 and 2 at 4.12 Å)", "Sb2": "2 Cu at 2.69 Å (106° apart), 3 Sb (2 at 3.11 and 1 at 3.25 Å) and 4 Ba (2 at 3.61 and 2 at 3.69 Å) [2 more Sb at 3.61 Å]"}, "lowest_mixture_of_other_formulas": [{"formula": "BaCu2Sb2", "space_group": "P4/nmm", "share_of_atoms": 0.5, "formation_energy_eV_per_atom": -0.557, "structure_is_from": "the Materials Project"}, {"formula": "BaSb3", "space_group": "C2/m", "share_of_atoms": 0.4, "formation_energy_eV_per_atom": -0.695, "structure_is_from": "the Materials Project"}, {"formula": "Sb", "share_of_atoms": 0.1}], "energy_above_that_mixture_meV_per_atom": 65}, "notes_on_the_results": {"notes": ["The crystal's relaxation began in space group P2_1/m with 10 atoms in the primitive cell, and ended within 0.03 Å of the higher symmetry of space group Cmcm.", "Another structure of this formula, one from Alexandria in space group P2_1/m, lies 1 meV per atom above the crystal, which counts as a tie, and has nearly the same volume.", "No moments survive from a start with parallel spins."], "on_the_method": {"known_error": "On compounds with a large volume per atom in our tests, it missed measured formation enthalpies by 0.06 eV per atom and volumes by 1.7% on average. Its competing phases and elements may have used any of our builds. Put on one zero, their energies agreed within 0.13 meV per atom in nine of ten, but about one magnetic run in fifty ended in another state."}}, "run_times": {"relaxation_and_ground_state": ["The learned potential PET-MAD, first guess at the structure, which DFT may not use (10 atoms): 12 s on 4 vCPUs (AMD EPYC).", "r²SCAN+rVV10 single point, 2 runs (10 atoms): 16 s (36 k-points, spin-polarised) and 16 s (126 k-points, light settings) on 4 vCPUs (AMD EPYC).", "r²SCAN+rVV10 single point (10 atoms, 126 k-points, spin-polarised, light settings): 9 s on 16 vCPUs (AMD EPYC).", "r²SCAN+rVV10 relaxation, 2 runs (10 atoms): 28 s (320 k-points, 5 steps) and 30 s (144 k-points, 10 steps) on 16 vCPUs (AMD EPYC).", "r²SCAN+rVV10 single point with band energies (10 atoms, 150 k-points, bands at 270 k-points): 19 s on 16 vCPUs (AMD EPYC).", "r²SCAN+rVV10 single point with density of states (10 atoms, 72 k-points, 576-point k-mesh for the density of states): 12 s on 16 vCPUs (AMD EPYC).", "r²SCAN+rVV10+SOC single point with density of states (10 atoms, 72 k-points, 576-point k-mesh for the density of states): 53 s on 16 vCPUs (AMD EPYC).", "Together these used 43 vCPU-minutes."]}}